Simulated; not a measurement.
{"material": "amorphous SiO₂/largely crystalline HfO₂ with an oxide layer of Cs, at 3.6×10¹⁴ cations/cm²", "family": "thinner and thicker dipole layers between amorphous silica and largely crystalline hafnia", "design": {"dopant": "Cs", "codopant": null, "share": 50, "cations": 4}, "added_cations_1e14_per_cm2": {"Cs": 3.63}, "method": "Learned potentials made this structure. NEP89 quenched the two films, and PET-MAD relaxed them, and then, with every mass set to 25 u, melted the middle of the stack at 5000 K, held it at 3200 K for 4.5 ps, cooled it to 1400 K in 9 ps and then to 100 K, and relaxed it. r²SCAN at 500 eV (PAW, Γ point, dipole correction) then relaxed it for up to 12 steps, towards 0.12 eV/Å. Atoms tagged 0 stayed where the potentials put them, and those tagged 2 moved as one body. The undoped stacks' and crystalline oxides' values were calculated beforehand in the DFT code, with the same PAW files. A threshold shift is the vacuum step of a blank, which is the same stack with a layer of HfO₂, less this stack's. The blank's layer has as many cations as this one. What HSE06 adds to the blank is taken from a blank with eight. No cell was tested for whether bonds still join the silica to the hafnia.", "check_against_measurements": "At this dose the method failed its check. With La, Al and Y, mean shifts from the blank were 0.165 V off, where predicting no shift gives 0.166, though the three came out in the measured order. From the stack with no layer, which wasn't the check's zero, they were 0.05 V off. The measured values were interpolated or scaled from other doses, and the other elements and quantities are unchecked at this one. No measured shift was compared for Cs.", "limits": "There is no silicon channel, gate metal or fixed charge, and the layer was put at the interface by hand. The potentials have no explicit long-range electrostatics. PET-MAD's energies favour large dipoles more than r²SCAN's do, so it probably exaggerates differences between layers. The slab's free faces can set its gap. The melt's height is fixed by an assumed volume for each oxide, which the added thickness mostly repeats.", "note": "This is one small glass. Its step scatters from glass to glass by 0.6 to 1.2 V, depending on the layer, so only the mean of many is a prediction. A state's shares are as the DFT code divides it among the atoms, and another division would give other shares.", "zero_of_the_shifts": "The blank only adds HfO₂ to HfO₂, which should shift nothing, yet its vacuum step lies 0.21 ± 0.05 V from that of the stack with no layer, for an unknown cause. So the zero of these shifts is unsure by about that much, and those from the blank were mostly more negative than the measured ones.", "threshold_shift_of_all_cells_V": {"mean": -1.535, "standard_error": 0.116, "cells": 126, "mean_from_the_stack_with_no_layer": -1.317}, "r2SCAN": {"vacuum_step_hafnia_less_silica_eV": 1.691, "slab_gap_eV": 2.19, "highest_filled_state_shares": {"O": 0.95, "Si": 0.0, "Hf": 0.05, "Cs": 0.0}, "lowest_empty_state_shares": {"O": 0.67, "Si": 0.3, "Hf": 0.0, "Cs": 0.02}, "threshold_shift_V": -2.611, "largest_force_left_eV_per_angstrom": 1.012, "dopants": {"Cs": {"effective_coordination_number": 7.4, "oxygen_bond_angstrom": 3.107, "share_of_its_oxygens_on_Si": 0.68, "share_of_its_oxygens_on_Hf": 0.43}}, "Si_O_Si_bridges": 45, "oxygens_on_one_Si": 5, "O_O_bonds": 0}, "structure_from_the_learned_potentials": {"cell_angstrom": [10.5, 10.5, 28.0], "elements": "O Si O Si O O O O O O Si O Si O O O O Si O Si O O O Si O O Si O O O O Si Si Si O O Si O Si O O O O O O O Si Si Si O Si O Si Si O Si O O O O Si O Si Si O O O O O O Si O O Hf O O Hf Hf Hf Hf O Hf O O Hf O Hf Hf Hf Hf O Hf O O O Hf O O Hf Hf O O O O O O O O O O O Hf Hf O O O O O Hf O Hf Hf O Hf Hf O O O Hf O O O O O O O Hf O O O O O O O Cs Cs Cs Cs O O", "tags": "011100111010010010100100011001100000111000110001110100000111101111111011211212222112122221111221122112222122121211212221211211122221121111121211111111", "positions_angstrom": [[3.092, 1.121, 7.374], [0.658, 9.363, 10.271], [5.51, 5.715, 9.271], [6.271, 8.975, 10.741], [2.183, 6.984, 5.582], [3.866, 6.94, 7.623], [1.92, 2.127, 9.538], [10.156, 8.388, 9.434], [3.239, 1.304, 11.637], [9.058, 6.115, 8.292], [4.279, 0.093, 11.918], [5.565, 9.463, 7.215], [1.804, 0.98, 8.339], [10.278, 6.01, 10.47], [3.583, 2.873, 5.559], [0.832, 9.074, 6.221], [8.332, 1.3, 12.23], [8.568, 6.41, 6.781], [1.715, 10.106, 9.256], [7.041, 9.083, 7.777], [3.903, 4.361, 7.856], [1.453, 8.474, 11.353], [1.005, 6.893, 7.894], [4.42, 4.039, 6.342], [9.868, 6.897, 5.892], [5.691, 7.53, 11.138], [7.191, 0.264, 12.886], [9.535, 0.22, 5.213], [8.294, 2.97, 7.842], [0.628, 2.088, 11.93], [5.06, 10.067, 10.562], [8.001, 0.454, 5.745], [0.483, 0.132, 5.947], [3.167, 1.306, 5.768], [6.786, 10.088, 5.008], [8.024, 4.979, 6.158], [3.252, 5.324, 11.495], [7.532, 5.607, 11.024], [9.128, 5.064, 11.24], [7.524, 7.674, 7.023], [7.779, 2.079, 5.567], [0.487, 0.898, 7.394], [7.084, 8.928, 9.358], [9.369, 4.777, 12.744], [7.997, 10.326, 7.275], [5.934, 3.531, 6.549], [3.774, 6.914, 5.978], [9.521, 3.711, 8.637], [2.039, 2.341, 11.159], [3.585, 9.28, 12.534], [7.532, 3.424, 6.491], [2.557, 3.844, 11.621], [3.947, 5.738, 8.73], [5.308, 9.598, 5.618], [4.627, 8.132, 5.267], [0.841, 7.464, 6.37], [4.285, 0.281, 5.201], [0.37, 3.936, 7.981], [7.237, 9.432, 11.944], [10.193, 10.414, 11.021], [9.988, 0.931, 12.274], [4.343, 5.45, 5.514], [10.348, 6.82, 9.066], [5.997, 5.982, 10.799], [9.08, 3.752, 10.175], [2.833, 6.533, 12.467], [2.95, 5.815, 9.965], [4.899, 5.093, 11.673], [10.23, 0.347, 13.738], [1.712, 0.873, 5.136], [2.309, 8.14, 12.71], [5.578, 0.745, 12.754], [3.801, 3.063, 20.986], [6.829, 8.298, 17.777], [2.872, 7.004, 17.066], [9.002, 8.309, 22.94], [1.523, 8.438, 17.513], [10.298, 3.058, 22.568], [2.387, 8.311, 21.468], [5.05, 3.059, 22.57], [6.522, 10.059, 21.178], [9.292, 9.872, 15.271], [2.74, 4.847, 19.372], [9.051, 6.558, 20.983], [3.984, 10.392, 18.885], [9.001, 1.311, 22.94], [10.298, 6.558, 22.568], [10.3, 10.058, 22.569], [7.635, 1.309, 21.465], [3.714, 3.071, 18.68], [2.612, 10.18, 17.37], [9.263, 2.912, 18.833], [4.987, 1.546, 18.649], [9.05, 10.058, 20.983], [3.752, 8.312, 22.944], [6.716, 5.149, 17.699], [8.321, 6.601, 18.023], [3.752, 4.815, 22.944], [2.386, 4.812, 21.469], [3.755, 6.452, 18.745], [7.846, 8.633, 19.444], [0.942, 4.809, 22.991], [3.752, 1.312, 22.943], [9.002, 4.81, 22.941], [1.273, 6.561, 21.18], [2.522, 2.748, 17.144], [9.052, 3.059, 20.982], [6.195, 8.308, 22.988], [10.101, 2.447, 17.073], [6.524, 3.058, 21.18], [1.774, 8.237, 14.163], [5.05, 10.058, 22.569], [8.84, 6.513, 16.005], [9.198, 8.029, 14.773], [6.194, 1.308, 22.991], [0.136, 8.482, 19.031], [1.273, 3.059, 21.181], [1.273, 10.061, 21.18], [7.636, 4.809, 21.465], [0.008, 1.195, 19.216], [2.385, 1.31, 21.469], [9.993, 6.489, 19.059], [2.758, 8.257, 19.287], [7.635, 8.309, 21.465], [9.191, 10.148, 18.861], [4.829, 4.5, 17.721], [7.983, 1.27, 19.289], [3.801, 10.06, 20.985], [5.049, 6.558, 22.569], [6.522, 6.558, 21.178], [3.802, 6.562, 20.984], [10.386, 4.612, 19.043], [7.521, 0.047, 14.422], [0.944, 8.309, 22.992], [8.016, 4.684, 16.195], [6.875, 7.061, 16.143], [1.211, 1.325, 17.603], [7.633, 4.301, 19.192], [0.173, 10.083, 16.828], [0.944, 1.308, 22.992], [2.51, 1.371, 19.354], [6.194, 4.808, 22.99], [5.731, 6.73, 18.612], [0.119, 6.828, 17.015], [6.935, 3.63, 13.83], [5.801, 2.367, 9.578], [4.586, 8.683, 15.127], [1.547, 4.776, 15.167], [8.173, 9.672, 17.059], [5.195, 9.289, 17.836]]}, "structure_after_r2SCAN": {"cell_angstrom": [10.5, 10.5, 28.0], "elements": "O Si O Si O O O O O O Si O Si O O O O Si O Si O O O Si O O Si O O O O Si Si Si O O Si O Si O O O O O O O Si Si Si O Si O Si Si O Si O O O O Si O Si Si O O O O O O Si O O Hf O O Hf Hf Hf Hf O Hf O O Hf O Hf Hf Hf Hf O Hf O O O Hf O O Hf Hf O O O O O O O O O O O Hf Hf O O O O O Hf O Hf Hf O Hf Hf O O O Hf O O O O O O O Hf O O O O O O O Cs Cs Cs Cs O O", "tags": "011100111010010010100100011001100000111000110001110100000111101111111011211212222112122221111221122112222122121211212221211211122221121111121211111111", "positions_angstrom": [[3.092, 1.121, 7.374], [0.632, 9.451, 10.223], [5.499, 5.716, 9.295], [6.202, 9.087, 10.682], [2.183, 6.984, 5.582], [3.866, 6.94, 7.623], [1.974, 2.16, 9.473], [10.179, 8.398, 9.412], [3.245, 1.464, 11.62], [9.058, 6.115, 8.292], [4.29, 0.249, 11.871], [5.565, 9.463, 7.215], [1.804, 0.98, 8.339], [10.277, 6.041, 10.479], [3.583, 2.873, 5.559], [0.832, 9.074, 6.221], [8.29, 1.391, 11.948], [8.568, 6.41, 6.781], [1.772, 10.083, 9.211], [7.041, 9.083, 7.777], [3.903, 4.361, 7.856], [1.323, 8.717, 11.486], [1.005, 6.893, 7.894], [4.42, 4.039, 6.342], [9.868, 6.897, 5.892], [5.503, 7.674, 11.025], [7.268, 0.327, 12.774], [9.535, 0.22, 5.213], [8.294, 2.97, 7.842], [0.533, 2.294, 11.674], [5.034, 10.218, 10.476], [8.001, 0.454, 5.745], [0.483, 0.132, 5.947], [3.167, 1.306, 5.768], [6.786, 10.088, 5.008], [8.024, 4.979, 6.158], [3.203, 5.433, 11.474], [7.476, 5.851, 11.082], [9.046, 5.253, 11.312], [7.524, 7.674, 7.023], [7.779, 2.079, 5.567], [0.487, 0.898, 7.394], [7.08, 8.931, 9.344], [9.339, 4.967, 12.827], [7.997, 10.326, 7.275], [5.934, 3.531, 6.549], [3.774, 6.914, 5.978], [9.426, 3.78, 8.736], [2.032, 2.466, 11.083], [3.581, 9.429, 12.444], [7.532, 3.424, 6.491], [2.526, 3.959, 11.601], [3.947, 5.738, 8.73], [5.308, 9.598, 5.618], [4.627, 8.132, 5.267], [0.841, 7.464, 6.37], [4.285, 0.281, 5.201], [0.34, 3.958, 8.193], [7.19, 9.459, 11.874], [10.119, 10.635, 10.624], [9.956, 1.066, 11.962], [4.343, 5.45, 5.514], [10.354, 6.828, 9.073], [5.929, 6.129, 10.826], [8.856, 3.914, 10.239], [2.78, 6.7, 12.35], [2.905, 5.836, 9.912], [4.852, 5.232, 11.694], [10.419, 0.337, 13.281], [1.712, 0.873, 5.136], [2.362, 8.302, 12.711], [5.642, 0.851, 12.653], [4.725, 2.663, 20.2], [7.608, 7.728, 17.141], [3.673, 6.553, 16.237], [9.926, 7.91, 22.155], [2.243, 7.986, 16.406], [11.222, 2.659, 21.783], [3.311, 7.911, 20.682], [5.974, 2.659, 21.784], [7.446, 9.659, 20.393], [9.661, 9.678, 14.781], [3.797, 4.422, 18.497], [9.975, 6.158, 20.197], [4.725, 9.838, 18.07], [9.925, 0.912, 22.155], [11.222, 6.158, 21.783], [11.224, 9.658, 21.784], [8.559, 0.909, 20.679], [4.71, 2.54, 17.879], [3.36, 9.713, 16.473], [10.222, 2.588, 18.083], [5.852, 0.899, 17.849], [9.974, 9.658, 20.198], [4.676, 7.912, 22.158], [7.623, 4.617, 16.922], [9.153, 6.23, 17.116], [4.676, 4.416, 22.159], [3.31, 4.412, 20.683], [4.544, 6.196, 18.012], [8.772, 8.122, 18.689], [1.866, 4.409, 22.205], [4.676, 0.912, 22.157], [9.926, 4.411, 22.156], [2.197, 6.161, 20.394], [3.492, 2.199, 16.345], [9.976, 2.659, 20.196], [7.119, 7.908, 22.203], [11.09, 2.136, 16.316], [7.448, 2.659, 20.394], [2.023, 8.298, 14.24], [5.974, 9.658, 21.784], [9.555, 6.033, 15.064], [9.596, 7.886, 14.101], [7.118, 0.909, 22.206], [0.986, 8.037, 18.056], [2.197, 2.659, 20.396], [2.197, 9.661, 20.395], [8.56, 4.409, 20.679], [0.87, 0.814, 18.456], [3.309, 0.91, 20.683], [10.759, 6.144, 18.226], [3.551, 7.884, 18.48], [8.559, 7.91, 20.68], [10.012, 9.783, 18.1], [5.991, 3.556, 16.691], [8.883, 0.919, 18.495], [4.725, 9.66, 20.199], [5.973, 6.158, 21.783], [7.446, 6.159, 20.392], [4.726, 6.162, 20.199], [11.352, 4.307, 18.214], [7.762, 0.085, 14.242], [1.868, 7.91, 22.207], [8.983, 4.159, 15.513], [7.553, 6.442, 15.425], [2.066, 0.881, 16.855], [8.621, 3.986, 18.495], [0.717, 9.792, 16.139], [1.868, 0.908, 22.207], [3.384, 0.915, 18.559], [7.118, 4.408, 22.205], [6.523, 6.079, 17.879], [0.844, 6.371, 16.032], [6.562, 3.522, 13.857], [5.996, 2.515, 9.738], [5.514, 7.991, 14.36], [2.235, 4.112, 14.932], [8.707, 9.31, 16.471], [5.85, 8.532, 17.095]]}, "run_times": ["melt and quench of 2 cells with the learned potential PET-MAD, 64 runs (150 atoms): 2,106 to 4,467 s each on 4 vCPUs (AMD EPYC, Intel Xeon).", "r²SCAN relaxation, 127 runs (150 atoms): 109 to 1,030 s each on 16 vCPUs (AMD EPYC, Intel Xeon).", "HSE06 single point, 4 runs (150 atoms): 405 to 669 s each on 16 vCPUs (AMD EPYC, Intel Xeon)."]}